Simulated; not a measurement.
{"formula": "Ag6TeO6", "space_group": "R-3", "property": "dielectric response", "method": {"name": "r²SCAN perturbation theory, at 0 K", "program": "dft", "known_error": "In our tests against measurements, in r²SCAN, electronic permittivities over 5, in transition metals' compounds, were typically 16% too high (12 crystals), and static ones under 20 in those compounds were 13% off (10, mostly measured at room temperature)."}, "notes": ["In our tests on crystals that have gaps under 1.5 eV and no Pb or Bi, the electronic permittivity was up to 40% off.", "The indices and the reflectance, at normal incidence, hold well below the gap and above the vibrations, and the polarisability is by Clausius and Mossotti's relation. A single permittivity is a mean over directions, and the single index and the reflectance follow from the mean electronic permittivity. The principal indices are listed lowest first, and the birefringence is their spread.", "Tensors have x along a and y in the plane of a and b, and a Born tensor is that of the atom at its site's listed position, with a row for each direction of the field.", "The listed frequencies are harmonic, at Γ and transverse, with each degenerate set given once. Stability away from Γ wasn't calculated.", "The values leave out spin–orbit coupling.", "The remaining notes are on the crystal's structure and ground state.", "r²SCAN puts Cu's and Ag's filled d levels too high, so such a compound's gap is typically 0.8 to 1.5 eV too narrow, and can close."], "caution": "Some of these results are doubtful; see the notes after them.", "values": {"static_permittivity": 14.2, "electronic_permittivity": 6.12, "ionic_permittivity": 8.12, "refractive_index": 2.47, "principal_refractive_indices": [2.46, 2.46, 2.5], "birefringence": 0.04, "reflectance_below_the_gap": 0.18, "electronic_polarisability_Å3_per_formula_unit": 28.0, "static_permittivity_tensor": [[11.8, 0, 0], [0, 11.8, 0], [0, 0, 19.1]], "electronic_permittivity_tensor": [[6.05, 0, 0], [0, 6.05, 0], [0, 0, 6.25]], "born_charges_e": [{"site": "Ag", "mean": 1.2, "tensor": [[0.84, 0.02, 0.01], [0.12, 1.57, -0.35], [-0.1, -0.31, 1.2]]}, {"site": "Te", "mean": 5.26, "tensor": [[5.44, 0.74, 0], [-0.74, 5.44, 0], [0, 0, 4.91]]}, {"site": "O", "mean": -2.08, "tensor": [[-1.78, -0.15, -0.2], [0, -2.43, -0.51], [-0.11, -0.51, -2.02]]}], "infrared_active_frequencies_cm-1": [51, 58, 75, 85, 179, 223, 331, 350, 399, 416, 550, 566], "permittivity_that_each_adds": [3.19, 1.55, 0.35, 0.12, 0.17, 0.24, 0.0, 0.02, 1.1, 0.73, 0.57, 0.09], "other_optical_frequencies_cm-1": [51, 61, 87, 109, 111, 112, 239, 296, 422, 463, 549, 633], "highest_polar_longitudinal_frequency_cm-1": 599}, "structure": {"cell": {"a": 10.262, "c": 6.113}, "sites": [["Ag", "18f", 0.0878, 0.277, 0.6272], ["Te", "3a", 0, 0, 0], ["O", "18f", 0.0869, 0.1768, 0.1897]], "relaxed_in": "r²SCAN", "starting_structure": "a guess, made by putting other elements into another crystal's structure, and relaxing or resizing it with learned potentials"}, "ground_state": {"method": "r²SCAN", "program": "dft", "energy_above_hull_meV_per_atom": 0, "magnetic_order": "none"}, "notes_on_the_results": {"notes": ["The k-mesh may be coarse for the vibrations. It wasn't refined further, since a small error in their forces would change the static permittivity by under 4%.", "The least direct gap is only 0.97 eV in r²SCAN, whose gaps are usually too narrow, so the electronic permittivity and the figures that grow with it may be too large. In our tests r²SCAN's ε∞ was 7% above measurement in GaAs, but 29% in Cu₂O, whose band edge has d states.", "Of the 8.12 that the ions add to the mean permittivity, 3.19 comes from the vibration at 51 cm⁻¹ (kinetic energy 75% Ag, 12% O and 12% Te), 1.55 from that at 58 cm⁻¹ (82% Ag and 11% Te) and 1.10 from that at 399 cm⁻¹ (79% O and 14% Te). The polar vibrations' mean frequency, weighted by what each adds and taken over inverse squares, is 67 cm⁻¹.", "The lowest optical vibration's kinetic energy is 75% Ag, 12% O and 12% Te, and the highest one's 100% O.", "The structure's symmetry forbids piezoelectricity.", "The remaining notes are on the crystal's structure and ground state.", "The crystal's relaxation moved far from the starting structure."]}, "run_times": {"this_property": ["r²SCAN DFPT Γ-point phonons, permittivity and Born charges with their ground state (13 atoms, 5×5×5 k-mesh, further k-points of its own for the field's response): 64 s on 16 vCPUs (AMD EPYC)."]}}